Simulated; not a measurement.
{"series": "Wet etching by H₃PO₄, with 3 further water molecules: Si(SiH₃)–SiH₃, with OH or F on the centre", "what_changes": "the number of F groups on the centre", "about": "These values are gathered from the members' own records, and the series may have further members that aren't given here. A pair of members is compared in the methods that have both. The methods disagree on it if two put it in opposite orders, each by more than any stated margin, and it's otherwise too close to tell if one is within that margin. Signs are counted likewise. A percentage is null where the mean size is within the margin. Agreement between methods doesn't show that they're right.", "quantities": [{"quantity": "the free-energy barrier at 25 °C, in kJ/mol, as the largest rise from the separate reactants, their complex or an intermediate", "methods_and_checks": ["Each cluster is a free molecule, whose name gives the bond that breaks after a dash, or as atoms 1 and 2 of its SMILES, and one step's rate isn't a film's etch rate. The functionals' values are def2-TZVPD single points by PySCF 2.15.1, in SMD water unless another continuum is named, on B3LYP-D4's structures, which a learned potential proposed, and with B3LYP-D4's vibrations. Any CCSD(T) is Psi4 1.11's DLPNO, with MP2's correction to the basis limit and ωB97M-V's solvation. The separate reactants are the cluster alone, and the etchant with its waters, each at 1 mol/L but for water, which is pure. Every method's barrier is along the path whose top is the lowest found by ωB97M-V, though it may start from a minimum beside that path, and every method's highest free energy is on that same path, which needn't be the lowest by the other methods. These calculations missed their check against measurements. ωB97M-V's barriers are 13 kJ/mol (17%) off on average for molecules in water, and order 49 of 53 clearly different pairs rightly, but its differences are about as far off as the measured ones are large. Against films' etch rates it's 27 kJ/mol (30%) off for Si, Ge and their compounds, and 44 (54%) too low for metals' oxides. It orders only 24 of 35 clear pairs of films rightly, and wrongly makes nitride faster than silica in dilute HF, and Ge slower than Si in H₂O₂."], "members": [{"member": "Si(SiH₃)(OH)₂–SiH₃", "note": "Direct.", "ωB97M-V": 92.1, "PBE0-D3(BJ)": 89.5, "r²SCAN-D4": 86.2, "LC-ωPBE-D3(BJ)": 106.9, "ωB97M-V in C-PCM": 95.9}, {"member": "Si(SiH₃)F₂–SiH₃", "note": "Associative. Its record lists a doubt.", "ωB97M-V": 96.8, "PBE0-D3(BJ)": 87.8, "r²SCAN-D4": 84.1, "LC-ωPBE-D3(BJ)": 103.0, "ωB97M-V in C-PCM": 103.1}], "agreement": {"margin": 4.0, "all methods": {"on_each_member's_sign": {"agree": 2, "disagree": 0}, "on_each_pair's_order": {"agree": 0, "disagree": 0, "too_close_to_tell": 1}}, "PBE0-D3(BJ) against ωB97M-V": {"on_each_member's_sign": {"agree": 2, "disagree": 0}, "on_each_pair's_order": {"agree": 0, "disagree": 0, "too_close_to_tell": 1}, "mean_difference": -5.8, "mean_absolute_difference_as_percent_of_the_mean_size": 6.1, "mean_absolute_difference_in_changes_between_members_as_percent_of_their_mean_size": 136.2}, "r²SCAN-D4 against ωB97M-V": {"on_each_member's_sign": {"agree": 2, "disagree": 0}, "on_each_pair's_order": {"agree": 0, "disagree": 0, "too_close_to_tell": 1}, "mean_difference": -9.3, "mean_absolute_difference_as_percent_of_the_mean_size": 9.8, "mean_absolute_difference_in_changes_between_members_as_percent_of_their_mean_size": 144.7}, "LC-ωPBE-D3(BJ) against ωB97M-V": {"on_each_member's_sign": {"agree": 2, "disagree": 0}, "on_each_pair's_order": {"agree": 0, "disagree": 0, "too_close_to_tell": 1}, "mean_difference": 10.5, "mean_absolute_difference_as_percent_of_the_mean_size": 11.1, "mean_absolute_difference_in_changes_between_members_as_percent_of_their_mean_size": 183.0}, "ωB97M-V in C-PCM against ωB97M-V": {"on_each_member's_sign": {"agree": 2, "disagree": 0}, "on_each_pair's_order": {"agree": 1, "disagree": 0}, "mean_difference": 5.05, "mean_absolute_difference_as_percent_of_the_mean_size": 5.3, "mean_absolute_difference_in_changes_between_members_as_percent_of_their_mean_size": 53.2}}}, {"quantity": "the path's highest free energy above the separate reactants at 25 °C, in kJ/mol", "methods_and_checks": ["Each cluster is a free molecule, whose name gives the bond that breaks after a dash, or as atoms 1 and 2 of its SMILES, and one step's rate isn't a film's etch rate. The functionals' values are def2-TZVPD single points by PySCF 2.15.1, in SMD water unless another continuum is named, on B3LYP-D4's structures, which a learned potential proposed, and with B3LYP-D4's vibrations. Any CCSD(T) is Psi4 1.11's DLPNO, with MP2's correction to the basis limit and ωB97M-V's solvation. The separate reactants are the cluster alone, and the etchant with its waters, each at 1 mol/L but for water, which is pure. Every method's barrier is along the path whose top is the lowest found by ωB97M-V, though it may start from a minimum beside that path, and every method's highest free energy is on that same path, which needn't be the lowest by the other methods. These calculations missed their check against measurements. ωB97M-V's barriers are 13 kJ/mol (17%) off on average for molecules in water, and order 49 of 53 clearly different pairs rightly, but its differences are about as far off as the measured ones are large. Against films' etch rates it's 27 kJ/mol (30%) off for Si, Ge and their compounds, and 44 (54%) too low for metals' oxides. It orders only 24 of 35 clear pairs of films rightly, and wrongly makes nitride faster than silica in dilute HF, and Ge slower than Si in H₂O₂."], "members": [{"member": "Si(SiH₃)(OH)₂–SiH₃", "ωB97M-V": 92.1, "PBE0-D3(BJ)": 89.5, "r²SCAN-D4": 86.2, "LC-ωPBE-D3(BJ)": 106.9, "ωB97M-V in C-PCM": 95.9}, {"member": "Si(SiH₃)F₂–SiH₃", "ωB97M-V": 96.8, "PBE0-D3(BJ)": 87.8, "r²SCAN-D4": 84.1, "LC-ωPBE-D3(BJ)": 103.0, "ωB97M-V in C-PCM": 103.1}], "agreement": {"margin": 4.0, "all methods": {"on_each_member's_sign": {"agree": 2, "disagree": 0}, "on_each_pair's_order": {"agree": 0, "disagree": 0, "too_close_to_tell": 1}}, "PBE0-D3(BJ) against ωB97M-V": {"on_each_member's_sign": {"agree": 2, "disagree": 0}, "on_each_pair's_order": {"agree": 0, "disagree": 0, "too_close_to_tell": 1}, "mean_difference": -5.8, "mean_absolute_difference_as_percent_of_the_mean_size": 6.1, "mean_absolute_difference_in_changes_between_members_as_percent_of_their_mean_size": 136.2}, "r²SCAN-D4 against ωB97M-V": {"on_each_member's_sign": {"agree": 2, "disagree": 0}, "on_each_pair's_order": {"agree": 0, "disagree": 0, "too_close_to_tell": 1}, "mean_difference": -9.3, "mean_absolute_difference_as_percent_of_the_mean_size": 9.8, "mean_absolute_difference_in_changes_between_members_as_percent_of_their_mean_size": 144.7}, "LC-ωPBE-D3(BJ) against ωB97M-V": {"on_each_member's_sign": {"agree": 2, "disagree": 0}, "on_each_pair's_order": {"agree": 0, "disagree": 0, "too_close_to_tell": 1}, "mean_difference": 10.5, "mean_absolute_difference_as_percent_of_the_mean_size": 11.1, "mean_absolute_difference_in_changes_between_members_as_percent_of_their_mean_size": 183.0}, "ωB97M-V in C-PCM against ωB97M-V": {"on_each_member's_sign": {"agree": 2, "disagree": 0}, "on_each_pair's_order": {"agree": 1, "disagree": 0}, "mean_difference": 5.05, "mean_absolute_difference_as_percent_of_the_mean_size": 5.3, "mean_absolute_difference_in_changes_between_members_as_percent_of_their_mean_size": 53.2}}}, {"quantity": "the free energy of the whole reaction with the neutral reagent, between separate molecules with no explicit water at 25 °C, in kJ/mol", "methods_and_checks": ["Each cluster is a free molecule, whose name gives the bond that breaks after a dash, or as atoms 1 and 2 of its SMILES, and one step's rate isn't a film's etch rate. The functionals' values are def2-TZVPD single points by PySCF 2.15.1, in SMD water unless another continuum is named, on B3LYP-D4's structures, which a learned potential proposed, and with B3LYP-D4's vibrations. Any CCSD(T) is Psi4 1.11's DLPNO, with MP2's correction to the basis limit and ωB97M-V's solvation. The separate reactants are the cluster alone, and the etchant with its waters, each at 1 mol/L but for water, which is pure.", "Against eight measured equilibria, ωB97M-V's net reactions are 28 kJ/mol (109%) too favourable for the four in which HF replaces a borate's OH, and 6 (47%) off on average for the rest."], "members": [{"member": "Si(SiH₃)(OH)₂–SiH₃", "ωB97M-V": -124.8, "PBE0-D3(BJ)": -104.0, "r²SCAN-D4": -116.9, "LC-ωPBE-D3(BJ)": -112.7, "CCSD(T)": -121.8, "ωB97M-V in C-PCM": -130.5}, {"member": "Si(SiH₃)F₂–SiH₃", "ωB97M-V": -117.2, "PBE0-D3(BJ)": -96.9, "r²SCAN-D4": -109.8, "LC-ωPBE-D3(BJ)": -105.8, "CCSD(T)": -115.2, "ωB97M-V in C-PCM": -120.0}], "agreement": {"margin": 4.0, "all methods": {"on_each_member's_sign": {"agree": 2, "disagree": 0}, "on_each_pair's_order": {"agree": 1, "disagree": 0}}, "PBE0-D3(BJ) against ωB97M-V": {"on_each_member's_sign": {"agree": 2, "disagree": 0}, "on_each_pair's_order": {"agree": 1, "disagree": 0}, "mean_difference": 20.5, "mean_absolute_difference_as_percent_of_the_mean_size": 17.0, "mean_absolute_difference_in_changes_between_members_as_percent_of_their_mean_size": 6.6}, "r²SCAN-D4 against ωB97M-V": {"on_each_member's_sign": {"agree": 2, "disagree": 0}, "on_each_pair's_order": {"agree": 1, "disagree": 0}, "mean_difference": 7.65, "mean_absolute_difference_as_percent_of_the_mean_size": 6.3, "mean_absolute_difference_in_changes_between_members_as_percent_of_their_mean_size": 6.6}, "LC-ωPBE-D3(BJ) against ωB97M-V": {"on_each_member's_sign": {"agree": 2, "disagree": 0}, "on_each_pair's_order": {"agree": 1, "disagree": 0}, "mean_difference": 11.8, "mean_absolute_difference_as_percent_of_the_mean_size": 9.7, "mean_absolute_difference_in_changes_between_members_as_percent_of_their_mean_size": 9.2}, "CCSD(T) against ωB97M-V": {"on_each_member's_sign": {"agree": 2, "disagree": 0}, "on_each_pair's_order": {"agree": 1, "disagree": 0}, "mean_difference": 2.5, "mean_absolute_difference_as_percent_of_the_mean_size": 2.1, "mean_absolute_difference_in_changes_between_members_as_percent_of_their_mean_size": 13.2}, "ωB97M-V in C-PCM against ωB97M-V": {"on_each_member's_sign": {"agree": 2, "disagree": 0}, "on_each_pair's_order": {"agree": 1, "disagree": 0}, "mean_difference": -4.25, "mean_absolute_difference_as_percent_of_the_mean_size": 3.5, "mean_absolute_difference_in_changes_between_members_as_percent_of_their_mean_size": 38.2}}}]}